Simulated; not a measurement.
{"formula": "Rb2AgSbCl6", "space_group": "P2_1/c", "property": "Mössbauer parameters", "of": {"nucleus": "121Sb"}, "method": {"name": "r²SCAN+rVV10", "program": "dft", "known_error": "In our tests its isomer shifts missed 16 measured ones by 0.5 mm/s on average, and its quadrupole couplings missed 83 measured ones of various elements, three of them Sb's, by 10% in the median."}, "notes": ["The parameters are for atoms at rest. Velocities are for the γ ray of 37.13 keV. The coupling is eQVzz, for the ground level's tabulated quadrupole moment Q of −543 mb (Stone, IAEA, INDC(NDS)-0833, 2021).", "The isomer shift is against InSb, from the density at the nucleus by a straight line that is fitted to the measured shifts of 16 sites. In our tests that line put InSb itself at +0.47 mm/s, and not at zero. How well it ranks similar crystals hasn't been tested.", "Spin–orbit coupling is left out, which can move the gradients at and beside Sb. In our tests it moved some heavy elements' by next to nothing, and Bi's in Bi₂Se₃ by over half.", "Where the asymmetry is near 1, the signs and Vzz's axis say little.", "The remaining notes are on the crystal's structure and ground state.", "r²SCAN+rVV10 puts Cu's and Ag's filled d levels too high, so such a compound's gap is typically 1 to 2 eV too narrow, and can close."], "structure": {"cell": {"a": 7.263, "b": 7.487, "c": 12.738, "beta": 124.33}, "sites": [["Rb", "4e", 0.233, 0.0568, 0.7496], ["Ag", "2a", 0, 0, 0], ["Sb", "2d", 0.5, 0, 0.5], ["Cl", "4e", 0.1706, 0.2019, 0.4668], ["Cl", "4e", 0.2698, 0.7065, 0.47], ["Cl", "4e", 0.3137, 0.0031, 0.2515]], "relaxed_in": "r²SCAN+rVV10", "starting_structure": "a calculated one from the Open Quantum Materials Database"}, "values": {"sites": {"Sb": {"isomer_shift_mm_per_s": -10.44, "quadrupole_coupling_mm_per_s": 0.22, "Vzz_1e21_V_per_m2": -0.51, "asymmetry": 0.84, "Vzz_axis": "at 15° to its shortest bond (to Cl)"}}}, "ground_state": {"method": "r²SCAN+rVV10", "program": "dft", "energy_above_hull_meV_per_atom": 3, "magnetic_order": "none"}, "notes_on_the_results": {"notes": ["By Löwdin's projections, Sb's valence shell holds 1.95 s and 1.96 p electrons, of which the p orbital along the axis of Vzz holds 0.66 electrons, and the two across it 0.65 each on average. These counts move charge from anions to cations, so they compare only between sites with like neighbours, and to about 0.03 electron. In our tests an imbalance of under 0.2 electron followed the gradient poorly. In a few test crystals an s electron was worth about −19 mm/s of shift, and a p electron +1."]}, "run_times": {"this_property": ["r²SCAN+rVV10 single point with electric field gradients (20 atoms, 72 k-points): 14 s on 16 vCPUs (Intel Xeon).", "r²SCAN+rVV10 single point (20 atoms, 72 k-points): 14 s on 16 vCPUs (AMD EPYC).", "Together these used 7.5 vCPU-minutes."]}}